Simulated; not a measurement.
{"material": "TiAl(101) on Ta-ended Ta₂B(001) (CuAl₂ structure)", "family": "metal films on borides", "design": {"metal": "TiAl(101)", "substrate": "Ta2B(001):Ta"}, "interface": "TiAl(101) on Ta-ended Ta₂B(001) (CuAl₂ structure)", "metal_structure": "L1₀", "model": "A clean film on a clean face, at 0 K. It is strained to a common cell with at least six of its atoms to a layer, and never to a smaller one or a multiple of that, even where the two lattices match, so it usually meets the face at many different sites. The work of adhesion is the work to part them, or twice the metal's surface energy if that is less. The contact angle follows from it by the Young–Dupré equation.", "method": "r²SCAN+rVV10 with PAW at 450 eV, in the DFT code. The learned potential PET-MAD searched for the face's reconstruction and the film's placing, and DFT relaxed the lowest that it found, with the ceramic's lower half held and the film's outer layers rigid. There is no dipole correction. Each material's crystal and surface energy, and an insulator's band edges, were calculated once beforehand, and aren't among this design's timed runs.", "check_against_measurements": {"summary": "The work of adhesion was compared with published wetting, mostly read at second hand (Samsonov 1973, Passerone 2006 and 2007, and others). Nearly all is of liquid drops, whose works were divided by 0.78, the median ratio of the liquids' measured tensions to the calculated surface energies. On 18 pairs, changes were 1.21 J/m² off, against 1.36 for predicting none. All 18 were calculated to wet fully, though 13 were measured at over 90°, perhaps on oxidised faces. Each value is then twice the metal's surface energy, whatever the substrate. With one disputed pair, Cu on TiB₂, the method is no better than predicting no change. The height is unchecked. Those pairs are all on TiB₂, ZrB₂ and HfB₂, so the other borides are unchecked, as are films of Sb, Bi and compounds.", "properties": {"work of adhesion": {"bar": "missed, with an error in a change of 1.21 J/m² where at most 0.45 was allowed, and 55% of signs right where 80% were needed", "least_change_taken_as_resolved": "1.3 J/m²"}}}, "warnings": ["This face's ending names its highest atoms, or an ionic crystal's highest cation, which needn't make up its whole outer plane.", "The film is perfectly ordered, and none of its elements is let gather at a face. Its contact angle is only formal."], "work_of_adhesion_J_per_m2": 4.09, "work_to_part_J_per_m2": 4.24, "work_to_part_before_sides_relax_J_per_m2": 4.47, "work_to_part_by_PET_MAD_J_per_m2": 3.94, "given_back_as_sides_relax_J_per_m2": {"film": 0.16, "ceramic": 0.07}, "contact_angle_degrees": 0, "metal_surface_energy_J_per_m2": 2.05, "ceramic_surface_energy_mean_of_both_faces_J_per_m2": 3.34, "first_layer_above_highest_ceramic_atom_angstrom": 2.3, "first_layer_to_nearest_ceramic_atom": {"Al–Ta": {"least_angstrom": 2.7, "mean_angstrom": 2.79, "film_atoms": 7, "film_atoms_near_the_least": 7, "near_means_within_angstrom": 0.35}, "Al–B": {"least_angstrom": 3.14, "mean_angstrom": 3.84, "film_atoms": 7, "film_atoms_near_the_least": 1, "near_means_within_angstrom": 0.35}, "Ti–Ta": {"least_angstrom": 2.72, "mean_angstrom": 2.76, "film_atoms": 7, "film_atoms_near_the_least": 7, "near_means_within_angstrom": 0.35}, "Ti–B": {"least_angstrom": 3.49, "mean_angstrom": 4.02, "film_atoms": 7, "film_atoms_near_the_least": 2, "near_means_within_angstrom": 0.35}}, "in_the_top_angstrom_of_a_cell_of_the_bare_face": "4 Ta", "area_angstrom2": 100.1, "film_principal_strains": [0.0662, -0.0314], "angle_as_laid_between_film_shortest_in_plane_bond_and_face_shortest_repeat_degrees": 33.7, "k_mesh": [5, 2, 1], "crystals": ["Ta₂B is indexed in I4/mcm, with a = 5.775 Å, c = 4.853 Å, as DFT relaxed it. It started from the Crystallography Open Database's entry 1511330, which PET-MAD relaxed first.", "TiAl is indexed in P4/mmm, with a = 2.806 Å, c = 4.057 Å, as DFT relaxed it. It started from the Materials Project's entry mp-1953, which PET-MAD relaxed first."], "structure_relaxed_by_PET_MAD": {"cell_angstrom": [[5.775, 0.0, 0.0], [0.0, 17.326, 0.0], [0.0, 0.0, 28.224]], "elements": ["Ta", "Ta", "Ta", "Ta", "Ta", "Ta", "Ta", "Ta", "Ta", "Ta", "Ta", "Ta", "B", "B", "B", "B", "B", "B", "Ta", "Ta", "Ta", "Ta", "Ta", "Ta", "Ta", "Ta", "Ta", "Ta", "Ta", "Ta", "B", "B", "B", "B", "B", "B", "Ta", "Ta", "Ta", "Ta", "Ta", "Ta", "Ta", "Ta", "Ta", "Ta", "Ta", "Ta", "B", "B", "B", "B", "B", "B", "Ta", "Ta", "Ta", "Ta", "Ta", "Ta", "Ta", "Ta", "Ta", "Ta", "Ta", "Ta", "B", "B", "B", "B", "B", "B", "Ti", "Ti", "Ti", "Ti", "Ti", "Ti", "Ti", "Al", "Al", "Al", "Al", "Al", "Al", "Al", "Ti", "Ti", "Ti", "Ti", "Ti", "Ti", "Ti", "Al", "Al", "Al", "Al", "Al", "Al", "Al", "Ti", "Ti", "Ti", "Ti", "Ti", "Ti", "Ti", "Al", "Al", "Al", "Al", "Al", "Al", "Al", "Ti", "Ti", "Ti", "Ti", "Ti", "Ti", "Ti", "Al", "Al", "Al", "Al", "Al", "Al", "Al"], "positions_angstrom": [[4.783, 15.517, 13.49], [4.855, 3.979, 13.495], [4.857, 9.721, 13.428], [0.955, 13.361, 13.459], [0.926, 1.884, 13.435], [0.899, 7.598, 13.474], [1.915, 16.298, 13.45], [1.873, 4.841, 13.45], [1.838, 10.577, 13.429], [3.839, 12.535, 13.408], [3.952, 0.962, 13.44], [3.9, 6.741, 13.481], [2.883, 14.43, 12.297], [2.895, 2.889, 12.408], [2.892, 8.662, 12.392], [0.027, 17.317, 12.112], [-0.005, 5.78, 12.071], [-0.024, 11.558, 12.079], [1.936, 12.532, 11.014], [1.969, 0.984, 11.019], [1.951, 6.775, 11.027], [4.788, 13.506, 11.012], [4.799, 1.951, 11.026], [4.775, 7.73, 11.02], [3.843, 16.344, 11.022], [3.819, 4.778, 11.028], [3.808, 10.561, 11.004], [0.984, 15.379, 11.028], [0.998, 3.82, 11.021], [0.978, 9.597, 11.013], [0.013, 0.003, 9.951], [-0.002, 5.775, 9.995], [-0.01, 11.547, 9.957], [2.885, 14.44, 9.79], [2.891, 2.885, 9.748], [2.884, 8.66, 9.741], [4.812, 15.401, 8.572], [4.812, 3.85, 8.572], [4.812, 9.626, 8.572], [0.963, 13.475, 8.572], [0.963, 1.925, 8.572], [0.963, 7.7, 8.572], [1.925, 16.363, 8.572], [1.925, 4.812, 8.572], [1.925, 10.588, 8.572], [3.85, 12.513, 8.572], [3.85, 0.963, 8.572], [3.85, 6.738, 8.572], [2.888, 14.438, 7.351], [2.888, 2.888, 7.351], [2.888, 8.663, 7.351], [5.775, 17.325, 7.35], [5.775, 5.775, 7.35], [5.775, 11.55, 7.35], [1.92, 12.518, 6.147], [1.92, 0.968, 6.147], [1.92, 6.743, 6.147], [4.807, 13.47, 6.148], [4.807, 1.92, 6.148], [4.807, 7.695, 6.148], [3.855, 16.358, 6.148], [3.855, 4.808, 6.148], [3.855, 10.583, 6.148], [0.967, 15.405, 6.148], [0.967, 3.854, 6.148], [0.967, 9.63, 6.148], [5.775, 17.325, 5.5], [5.775, 5.774, 5.5], [5.775, 11.55, 5.5], [2.887, 14.438, 5.5], [2.887, 2.888, 5.5], [2.887, 8.663, 5.5], [8.073, 19.557, 15.796], [9.278, 16.96, 15.866], [6.435, 21.909, 15.906], [9.098, 26.81, 15.767], [10.813, 24.469, 15.916], [7.623, 29.296, 15.845], [5.849, 31.821, 15.837], [6.272, 17.187, 15.578], [8.71, 31.694, 15.452], [10.847, 19.492, 15.764], [7.93, 24.263, 15.821], [9.337, 22.038, 15.818], [6.323, 26.823, 15.78], [10.6, 29.19, 15.823], [11.207, 17.789, 18.101], [7.264, 32.669, 18.054], [9.573, 20.285, 18.12], [6.401, 25.181, 18.141], [7.959, 22.711, 18.16], [10.552, 27.643, 18.102], [8.929, 30.16, 18.077], [8.302, 17.888, 18.182], [10.134, 32.622, 18.086], [6.689, 20.249, 18.137], [9.268, 25.192, 18.123], [10.847, 22.74, 18.15], [7.668, 27.657, 18.124], [6.039, 30.145, 18.109], [6.947, 18.592, 20.416], [8.597, 33.442, 20.416], [11.072, 21.067, 20.416], [7.772, 26.017, 20.416], [9.422, 23.542, 20.416], [6.122, 28.492, 20.416], [10.247, 30.967, 20.416], [9.834, 18.592, 20.416], [11.484, 33.442, 20.416], [8.184, 21.067, 20.416], [10.659, 26.017, 20.416], [6.534, 23.542, 20.416], [9.009, 28.492, 20.416], [7.359, 30.967, 20.416], [8.282, 19.393, 22.724], [9.932, 16.918, 22.724], [6.632, 21.868, 22.724], [9.107, 26.818, 22.724], [10.757, 24.343, 22.724], [7.456, 29.293, 22.724], [11.582, 31.768, 22.724], [7.044, 16.918, 22.724], [8.694, 31.768, 22.724], [11.169, 19.393, 22.724], [7.869, 24.343, 22.724], [9.519, 21.868, 22.724], [6.219, 26.818, 22.724], [10.344, 29.293, 22.724]]}, "structure_relaxed_by_DFT": {"cell_angstrom": [[5.775, 0.0, 0.0], [0.0, 17.326, 0.0], [0.0, 0.0, 28.224]], "elements": ["Ta", "Ta", "Ta", "Ta", "Ta", "Ta", "Ta", "Ta", "Ta", "Ta", "Ta", "Ta", "B", "B", "B", "B", "B", "B", "Ta", "Ta", "Ta", "Ta", "Ta", "Ta", "Ta", "Ta", "Ta", "Ta", "Ta", "Ta", "B", "B", "B", "B", "B", "B", "Ta", "Ta", "Ta", "Ta", "Ta", "Ta", "Ta", "Ta", "Ta", "Ta", "Ta", "Ta", "B", "B", "B", "B", "B", "B", "Ta", "Ta", "Ta", "Ta", "Ta", "Ta", "Ta", "Ta", "Ta", "Ta", "Ta", "Ta", "B", "B", "B", "B", "B", "B", "Ti", "Ti", "Ti", "Ti", "Ti", "Ti", "Ti", "Al", "Al", "Al", "Al", "Al", "Al", "Al", "Ti", "Ti", "Ti", "Ti", "Ti", "Ti", "Ti", "Al", "Al", "Al", "Al", "Al", "Al", "Al", "Ti", "Ti", "Ti", "Ti", "Ti", "Ti", "Ti", "Al", "Al", "Al", "Al", "Al", "Al", "Al", "Ti", "Ti", "Ti", "Ti", "Ti", "Ti", "Ti", "Al", "Al", "Al", "Al", "Al", "Al", "Al"], "positions_angstrom": [[4.837, 15.524, 13.446], [4.849, 3.931, 13.437], [4.847, 9.692, 13.364], [0.935, 13.387, 13.426], [0.929, 1.864, 13.378], [0.909, 7.641, 13.414], [1.963, 16.353, 13.392], [1.874, 4.868, 13.399], [1.834, 10.589, 13.389], [3.806, 12.504, 13.36], [3.954, 0.966, 13.374], [3.893, 6.711, 13.429], [2.888, 14.439, 12.286], [2.884, 2.894, 12.324], [2.887, 8.661, 12.308], [0.036, 17.319, 12.079], [-0.006, 5.781, 12.074], [-0.026, 11.56, 12.09], [1.938, 12.53, 10.991], [1.972, 0.972, 10.962], [1.946, 6.756, 10.987], [4.802, 13.51, 10.984], [4.809, 1.954, 10.987], [4.789, 7.731, 10.984], [3.844, 16.349, 10.994], [3.826, 4.796, 10.99], [3.811, 10.586, 10.957], [0.983, 15.371, 10.989], [0.985, 3.82, 10.987], [0.966, 9.601, 10.979], [0.011, 0.002, 9.898], [-0.001, 5.776, 9.908], [-0.008, 11.554, 9.89], [2.889, 14.437, 9.742], [2.89, 2.89, 9.739], [2.885, 8.664, 9.74], [4.812, 15.401, 8.572], [4.812, 3.85, 8.572], [4.812, 9.626, 8.572], [0.963, 13.475, 8.572], [0.963, 1.925, 8.572], [0.963, 7.7, 8.572], [1.925, 16.363, 8.572], [1.925, 4.812, 8.572], [1.925, 10.588, 8.572], [3.85, 12.513, 8.572], [3.85, 0.963, 8.572], [3.85, 6.738, 8.572], [2.888, 14.438, 7.351], [2.888, 2.888, 7.351], [2.888, 8.663, 7.351], [5.775, 17.325, 7.35], [5.775, 5.775, 7.35], [5.775, 11.55, 7.35], [1.92, 12.518, 6.147], [1.92, 0.968, 6.147], [1.92, 6.743, 6.147], [4.807, 13.47, 6.148], [4.807, 1.92, 6.148], [4.807, 7.695, 6.148], [3.855, 16.358, 6.148], [3.855, 4.808, 6.148], [3.855, 10.583, 6.148], [0.967, 15.405, 6.148], [0.967, 3.854, 6.148], [0.967, 9.63, 6.148], [5.775, 17.325, 5.5], [5.775, 5.774, 5.5], [5.775, 11.55, 5.5], [2.887, 14.438, 5.5], [2.887, 2.888, 5.5], [2.887, 8.663, 5.5], [8.123, 19.572, 15.713], [9.485, 16.98, 15.807], [6.437, 21.92, 15.853], [9.123, 26.825, 15.727], [10.82, 24.459, 15.86], [7.649, 29.319, 15.796], [5.807, 31.834, 15.81], [6.496, 17.166, 15.66], [8.698, 31.746, 15.429], [10.911, 19.455, 15.722], [7.936, 24.282, 15.777], [9.354, 22.045, 15.761], [6.34, 26.825, 15.739], [10.626, 29.203, 15.774], [11.182, 17.807, 18.067], [7.226, 32.673, 18.009], [9.577, 20.275, 18.047], [6.405, 25.186, 18.075], [7.965, 22.712, 18.089], [10.559, 27.642, 18.035], [8.936, 30.156, 18.015], [8.275, 17.875, 18.067], [10.096, 32.623, 18.04], [6.704, 20.238, 18.057], [9.269, 25.19, 18.061], [10.845, 22.748, 18.087], [7.667, 27.655, 18.05], [6.042, 30.137, 18.048], [6.934, 18.576, 20.328], [8.584, 33.427, 20.328], [11.059, 21.051, 20.328], [7.759, 26.001, 20.328], [9.409, 23.526, 20.328], [6.109, 28.476, 20.328], [10.234, 30.952, 20.328], [9.822, 18.576, 20.328], [11.472, 33.427, 20.328], [8.172, 21.051, 20.328], [10.647, 26.001, 20.328], [6.522, 23.526, 20.328], [8.997, 28.476, 20.328], [7.347, 30.952, 20.328], [8.269, 19.377, 22.636], [9.919, 16.902, 22.636], [6.619, 21.852, 22.636], [9.094, 26.802, 22.636], [10.744, 24.327, 22.636], [7.444, 29.278, 22.636], [11.569, 31.753, 22.636], [7.032, 16.902, 22.636], [8.682, 31.752, 22.636], [11.157, 19.377, 22.636], [7.856, 24.327, 22.636], [9.507, 21.852, 22.636], [6.206, 26.802, 22.636], [10.332, 29.277, 22.636]]}, "work_of_adhesion_is_capped": "The calculated work to part is larger than the metal's own work of cohesion, so the work of adhesion is the latter. The work to part is the interface's, and a margin of under about 0.1 J/m² doesn't settle which would break first.", "run_times": ["search of a film's placings with PET-MAD (128 atoms): 79 s on 16 vCPUs (Intel Xeon).", "r²SCAN+rVV10 relaxation of a slab, 5 runs (56 to 128 atoms): 50 to 290 s each on 16 vCPUs (AMD EPYC, Intel Xeon)."]}